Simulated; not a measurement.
{"formula": "Ba2SrPbSe4", "space_group": "P2/m", "property": "refractive index and optical absorption", "method": {"name": "r²SCAN+rVV10 by independent particles, moved to HSE06's gap, without excitons, local fields, phonons or spin–orbit coupling", "program": "dft", "known_error": "In our tests on 54 crystals with direct gaps over 1.2 eV, it missed the refractive index measured below the gap by 3% on average, while Abbe numbers were about a quarter too high, and absorption near the edge was often only half the measured."}, "notes": ["If p, d or f levels of Pb form a band edge, spin–orbit coupling mixes them, which can brighten a weak or forbidden transition, though not one that parity forbids, and can shrink the spread between polarisations.", "The onsets share the error of HSE06's gap. In our tests on 56 compounds of Tl, Pb or Bi, HSE06 without spin–orbit coupling missed the measured gap by 0.5 eV on average, and was usually too wide.", "Coordinates of k are in the reciprocal axes of the conventional cell.", "The remaining notes are on the crystal's structure and ground state.", "The gap in r²SCAN+rVV10 is typically 20 to 30% too narrow, by our tests.", "With spin–orbit coupling a gap in r²SCAN+rVV10 is usually too narrow, so it needn't be nearer the real one than the gap without."], "caution": "Some of these results are doubtful; see the notes after them.", "structure": {"cell": {"a": 7.825, "b": 4.528, "c": 7.853, "beta": 109.47}, "sites": [["Ba", "1a", 0, 0, 0], ["Ba", "1f", 0, 0.5, 0.5], ["Sr", "1e", 0.5, 0.5, 0], ["Pb", "1g", 0.5, 0, 0.5], ["Se", "2m", 0.264, 0, 0.7549], ["Se", "2n", 0.2637, 0.5, 0.2542]], "relaxed_in": "r²SCAN+rVV10", "starting_structure": "a calculated one from the Alexandria database"}, "values": {"refractive_index_at_long_wavelengths": 2.47, "electronic_permittivity": 6.11, "refractive_index_at_589_nm": 2.67, "refractive_index_at_589_nm_by_polarisation": {"at 9° from a": 2.65, "nearly perpendicular to the ab plane": 2.67, "along b": 2.7}, "birefringence_at_long_wavelengths": 0.035, "birefringence_at_589_nm": 0.057, "abbe_number": 9.1, "onset_of_direct_absorption_at_1_per_μm_eV": 3.05, "onset_above_band_gap_eV": 0.22, "onset_of_direct_absorption_at_10_per_μm_eV": 3.48, "direct_absorption_at_589_nm_per_μm": 0, "efficiency_of_an_ideal_solar_cell_0.5_μm_thick_by_direct_absorption_percent": 3.9}, "ground_state": {"method": "r²SCAN+rVV10", "program": "dft", "energy_above_hull_meV_per_atom": 18, "magnetic_order": "none"}, "notes_on_the_results": {"notes": ["Every transition is moved up by 0.32 eV, which makes the least direct gap 2.95 eV, as in HSE06. The band gap in HSE06 is 2.83 eV, and without phonons nothing is absorbed between the two.", "The transition across r²SCAN+rVV10's least direct gap, at the zone-boundary point k = (0.5, 0, 0), is weak: its Kane energy 2|p|²/m is 0.88 eV, as a mean over polarisations. The first transition at that point whose mean Kane energy is 1 eV or more lies 0.48 eV higher.", "Some polarisation reaches 1 per μm at 2.99 eV, and at 3.42 eV all of them do, a spread of 0.43 eV. The first polarisation lies at 51° from a and the last at 32° from c, 89° apart.", "Up to 10 eV, the mean ε₂, smoothed by 0.1 eV, has a peak of 13 at 4.3 eV.", "Sunlight (AM1.5G) offers 2.9 mA/cm² above the band gap of 2.83 eV, of which a film 500 nm thick on a mirror, with no reflection at its front, absorbs 1.7 by direct transitions. With only the radiative loss of a perfect absorber with that gap, a film's efficiency would be 3.9%.", "Spin–orbit coupling, which is left out, narrows the least direct gap by 0.41 eV, and may move the onsets by as much. The Abbe number would be lower, with the edge so near to blue light. A solar cell's efficiency could be far from this one."]}, "run_times": {"this_property": ["HSE06 single point with band energies (8 atoms, 45 k-points, bands at 10 k-points): 31 s on 16 vCPUs (Intel Xeon).", "r²SCAN+rVV10 single point with independent-particle optics (8 atoms, 54 k-points, 115 bands, k·p interpolation between the k-points): 76 s on 4 vCPUs (Intel Xeon).", "r²SCAN+rVV10 single point with independent-particle optics (8 atoms, 54 k-points, 1 k-point for the optics, 34 empty bands): 48 s on 4 vCPUs (Intel Xeon).", "Together these used 17 vCPU-minutes."]}}